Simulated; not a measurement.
{"material": "amorphous Si₅₁Al₃₄La₁₅ oxynitride with 39% N", "family": "silicate glasses and oxynitrides", "design": {"base": "Si", "second": "La", "second_percent": 15, "third": "Al", "third_percent": 34, "fourth": null, "fourth_percent": 0, "nitrogen": 39}, "nominal_atomic_percent": {"Al": 13.77, "La": 6.08, "N": 23.2, "O": 36.29, "Si": 20.66}, "method": "One cell of this glass, which learned potentials quenched from the melt and DFT then relaxed. One cell's values scatter about the glass's. Springs kept the hot anions from pairing. So fast a quench leaves more disorder than a real glass has, and the composition may really crystallise or unmix. VASP then calculated the cells in r²SCAN+rVV10 at one k-point, without spin. A cell counts as relaxed if no force is over 0.15 eV/Å. A learned potential proposes how the ions follow a strain or a field, and directions in which it slides are pinned. That can leave one cell's modulus a fifth too high. The moduli are Voigt's averages, an upper bound. Neighbours are counted within 1.32 times the cation's usual distance to its three nearest anions, and their means are over the cations. The mean bond length averages each kind of bond's median. The formation energy is from the elements' crystals and molecules, whose runs had their own cutoff and k-meshes, with no correction. The electrons' responses are plain r²SCAN's. The spectrum is of independent electrons on a finer mesh, with the empty bands raised by HSE06's shift. Tauc's line is fitted where α is 30,000 to 200,000 per cm, and no gap is given where it ends well below the cells' lowest transitions. The index is at 633 nm, from ε∞ in a finite field, with that spectrum's dispersion.", "check_against_measurements": {"summary": "Against measurements on dense films and bulk glasses of oxides and oxynitrides, this method's mean error, and its root-mean-square error in a change, were: density 1% low and 5% (45 cases); Young's modulus 18% low and 21% (29 cases); index 1% high and 3% (34 cases); dielectric constant κ 3% low and 37% (76 cases); Tauc gap 13% low and 23% (31 cases, and 1 with no value). Over amorphous materials of all sorts, they were 1% high and 2% for 50 bond lengths, and 1% high and 13% for 53 coordination numbers. No formation energy or thermal conductivity was compared.", "properties": {"density": {"bar": "met", "least_change_taken_as_resolved": "12%"}, "Young's modulus": {"bar": "missed, with an error in a change of 21% (23% among films), against a bar of 11% and 64% for predicting no change", "least_change_taken_as_resolved": "26%"}, "refractive index": {"bar": "missed, with an error in a change of 4.1% among films, against a bar of 3.5% and 19% for predicting no change", "least_change_taken_as_resolved": "7%"}, "dielectric constant κ": {"bar": "missed, with an error in a change of 37% (45% among films), against a bar of 15% and 90% for predicting no change", "least_change_taken_as_resolved": "45%"}, "Tauc gap": {"bar": "missed, with an error in a change of 23%, against a bar of 9% and 39% for predicting no change", "least_change_taken_as_resolved": "26%"}, "mean bond length": {"bar": "missed, with an error in a change of 2.7% among films, against a bar of 2% and 22% for predicting no change", "least_change_taken_as_resolved": "4%"}, "mean coordination number": {"bar": "missed, with an error in a change of 13% (15% among films), against a bar of 10% and 69% for predicting no change", "least_change_taken_as_resolved": "17%"}}}, "atoms_in_the_cell": {"Al": 14, "La": 6, "N": 24, "O": 36, "Si": 21}, "density_g_per_cm3": 3.488, "youngs_modulus_gpa": 129.651, "mean_coordination": 4.561, "mean_bond_length_angstrom": 1.966, "formation_energy_ev_per_atom": -2.321, "static_dielectric_constant": 10.136, "refractive_index": 1.847, "tauc_gap_ev": 5.066, "bulk_modulus_gpa": 96.197, "shear_modulus_gpa": 50.829, "electronic_dielectric_constant": 3.336, "hse06_gap_between_levels_at_gamma_ev": 4.233, "failures": [], "structure_from_the_learned_potential": {"cubic_cell_side_angstrom": 10.926, "positions_angstrom": {"Al": [[3.092, 3.261, 7.65], [5.239, 9.898, 6.541], [6.195, 4.933, 10.173], [1.15, 7.284, 8.212], [7.243, 9.092, 0.615], [0.379, 2.97, 1.306], [5.895, 2.629, 0.441], [5.004, 4.406, 5.306], [8.651, 7.85, 3.389], [8.767, 2.25, 10.207], [8.467, 3.986, 1.258], [6.677, 7.423, 5.237], [3.188, 4.363, 10.798], [1.42, 9.798, 1.426]], "La": [[5.446, 5.936, 2.22], [10.489, 10.129, 9.433], [0.97, 9.855, 5.716], [10.192, 2.952, 6.852], [3.379, 1.269, 3.11], [4.549, 8.005, 9.638]], "N": [[10.3, 0.572, 5.867], [4.914, 4.17, 0.53], [3.93, 1.673, 7.758], [5.875, 10.631, 8.14], [9.411, 5.501, 0.747], [1.994, 8.101, 1.635], [6.556, 3.084, 5.073], [0.002, 6.586, 6.708], [7.892, 10.565, 1.601], [6.067, 1.882, 2.207], [5.312, 0.607, 5.515], [1.564, 3.318, 10.879], [5.391, 5.981, 8.856], [6.748, 8.031, 3.499], [3.857, 4.562, 6.623], [7.416, 3.457, 10.679], [7.797, 0.822, 4.224], [1.691, 7.481, 4.572], [9.255, 7.888, 9.943], [8.787, 4.865, 5.905], [10.211, 2.314, 9.164], [0.954, 4.584, 4.941], [6.213, 5.691, 4.912], [7.481, 4.269, 2.934]], "O": [[9.955, 6.62, 3.22], [8.53, 7.475, 5.26], [5.572, 8.63, 1.158], [10.514, 4.172, 2.535], [3.274, 6.17, 0.274], [9.62, 9.293, 3.423], [2.499, 0.386, 1.058], [6.843, 8.66, 9.782], [10.62, 10.115, 1.049], [8.213, 6.984, 7.673], [4.681, 3.817, 3.55], [3.452, 10.17, 6.547], [3.818, 10.557, 9.647], [4.1, 8.141, 3.317], [1.636, 9.597, 10.489], [2.038, 9.921, 3.313], [1.295, 2.565, 2.866], [1.385, 3.108, 7.961], [8.355, 7.926, 1.439], [5.296, 1.555, 10.183], [3.321, 4.368, 9.038], [2.941, 6.852, 8.002], [7.665, 1.275, 6.952], [8.11, 0.694, 9.558], [7.004, 6.251, 0.147], [2.642, 1.431, 5.283], [10.122, 0.742, 2.948], [1.549, 1.009, 9.484], [5.802, 8.327, 6.389], [8.401, 9.65, 7.95], [0.802, 8.987, 7.884], [9.588, 2.557, 0.907], [1.131, 7.005, 9.979], [5.499, 10.481, 2.981], [1.059, 5.78, 1.483], [9.974, 2.693, 4.43]], "Si": [[8.115, 8.199, 8.76], [9.515, 10.352, 2.215], [6.916, 0.458, 2.738], [0.906, 2.576, 9.466], [8.592, 6.843, 0.202], [3.996, 5.546, 8.018], [2.456, 0.038, 10.384], [3.771, 0.856, 6.279], [1.796, 6.858, 0.513], [4.797, 0.761, 8.906], [5.499, 8.861, 2.809], [10.469, 5.741, 2.006], [6.22, 3.153, 3.306], [2.419, 8.254, 3.271], [9.183, 6.448, 6.419], [7.555, 4.617, 4.803], [0.358, 3.517, 3.864], [7.498, 0.127, 8.17], [9.563, 1.048, 4.454], [6.799, 1.41, 5.532], [0.901, 6.202, 5.267]]}}, "structure_relaxed_by_dft": {"cubic_cell_side_angstrom": 10.89, "positions_angstrom": {"Al": [[3.044, 3.27, 7.559], [5.189, 9.852, 6.501], [6.174, 4.929, 10.11], [1.13, 7.265, 8.199], [7.347, 8.997, 0.52], [0.382, 2.958, 1.3], [5.884, 2.637, 0.411], [4.986, 4.389, 5.256], [8.628, 7.829, 3.462], [8.736, 2.233, 10.174], [8.453, 3.976, 1.251], [6.625, 7.412, 5.277], [3.186, 4.345, 10.736], [1.461, 9.772, 1.419]], "La": [[5.446, 5.942, 2.205], [10.448, 10.203, 9.414], [0.887, 9.737, 5.662], [10.124, 2.924, 6.837], [3.426, 1.294, 3.08], [4.471, 7.976, 9.661]], "N": [[10.27, 0.55, 5.857], [4.911, 4.182, 0.529], [3.882, 1.681, 7.689], [5.849, 10.655, 8.051], [9.43, 5.485, 0.746], [2.018, 8.072, 1.605], [6.538, 3.081, 5.04], [0.031, 6.559, 6.686], [7.917, 10.492, 1.572], [6.096, 1.884, 2.155], [5.275, 0.596, 5.445], [1.556, 3.314, 10.832], [5.367, 5.971, 8.811], [6.744, 8.122, 3.609], [3.825, 4.582, 6.559], [7.41, 3.471, 10.612], [7.767, 0.797, 4.19], [1.734, 7.403, 4.537], [8.972, 8.12, 10.163], [8.743, 4.851, 5.927], [10.203, 2.185, 9.151], [0.96, 4.518, 4.951], [6.195, 5.688, 4.87], [7.481, 4.272, 2.911]], "O": [[9.92, 6.558, 3.305], [8.488, 7.46, 5.338], [5.646, 8.539, 1.159], [10.466, 4.133, 2.544], [3.226, 6.145, 0.216], [9.658, 9.246, 3.442], [2.542, 0.378, 1.034], [6.664, 8.652, 9.654], [10.631, 10.083, 1.045], [8.338, 6.942, 7.809], [4.665, 3.782, 3.511], [3.4, 10.14, 6.475], [3.847, 10.506, 9.583], [4.118, 8.115, 3.287], [1.661, 9.549, 10.427], [2.05, 9.876, 3.298], [1.299, 2.54, 2.845], [1.345, 3.112, 7.92], [8.279, 7.789, 1.614], [5.229, 1.612, 10.108], [3.312, 4.336, 8.978], [2.898, 6.832, 7.997], [7.656, 1.296, 6.894], [8.046, 0.705, 9.518], [6.981, 6.22, 0.156], [2.647, 1.506, 5.216], [10.106, 0.736, 2.944], [1.601, 1.005, 9.428], [5.772, 8.273, 6.479], [8.358, 9.629, 7.911], [0.721, 8.963, 7.886], [9.56, 2.542, 0.892], [1.008, 6.961, 9.965], [5.467, 10.477, 2.886], [1.075, 5.757, 1.547], [9.917, 2.672, 4.431]], "Si": [[8.013, 8.221, 8.766], [9.523, 10.295, 2.214], [6.919, 0.443, 2.679], [0.923, 2.55, 9.429], [8.545, 6.813, 0.312], [3.979, 5.537, 7.97], [2.489, 0.019, 10.326], [3.734, 0.863, 6.214], [1.754, 6.823, 0.508], [4.772, 0.792, 8.827], [5.519, 8.849, 2.79], [10.442, 5.714, 2.061], [6.224, 3.146, 3.267], [2.44, 8.211, 3.243], [9.179, 6.42, 6.453], [7.544, 4.619, 4.781], [0.359, 3.468, 3.863], [7.464, 0.149, 8.112], [9.524, 1.021, 4.444], [6.765, 1.4, 5.478], [0.93, 6.14, 5.251]]}}, "run_times": ["melt and quench on the learned potential PET-MAD-S 1.6 (with VASP's single points, to correct its pressure), 6 runs (96 to 101 atoms): 5,783 to 7,883 s each on 4 vCPUs (AMD EPYC).", "r²SCAN+rVV10 relaxation in VASP, 6 runs (96 to 101 atoms): 397 to 1,462 s each on 16 vCPUs (AMD EPYC).", "r²SCAN response to a field in VASP, 4 runs (96 to 101 atoms): 1,432 to 2,397 s each on 16 vCPUs (AMD EPYC).", "r²SCAN+rVV10 force constants in VASP, 4 runs (96 to 101 atoms): 665 to 2,652 s each on 16 vCPUs (AMD EPYC, Intel Xeon).", "r²SCAN+rVV10 elastic constants in VASP, 6 runs (96 to 101 atoms): 806 to 1,992 s each on 16 vCPUs (AMD EPYC, Intel Xeon).", "HSE06 levels in VASP, 4 runs (96 to 101 atoms): 169 to 284 s each on 16 vCPUs (AMD EPYC).", "r²SCAN optical spectrum in VASP, 4 runs (96 to 101 atoms): 572 to 1,097 s each on 16 vCPUs (AMD EPYC)."]}